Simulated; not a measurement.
{"formula": "C3H8CoN2O6", "space_group": "P2_12_12_1", "property": "effective masses", "method": {"name": "r²SCAN+U+rVV10 without spin–orbit coupling or phonons, as the bare bands' conductivity masses, averaged over each edge's carriers at 300 K", "program": "The DFT code and BoltzTraP2 26.3.1"}, "notes": ["A carrier's mass is the harmonic mean over directions.", "The distance to the next band is the least at one k-point, among the states within 0.1 eV of the edge.", "The moments are held in their order, which a real crystal may have lost at 300 K. Another order, even of nearly the same energy, can halve or double a heavy mass.", "Values are capped at 50 mₑ. A heavier mass is only rough, and the interpolation's noise can make it far too light.", "These masses can depend strongly on the U, and with the same U two codes differed by a quarter in one of our tests. Real carriers in such a crystal may hop as small polarons, which are left out.", "Coordinates of k are in the reciprocal axes of the conventional cell.", "The remaining notes are on the crystal's structure and ground state.", "In our tests on oxides, the gap in r²SCAN with a U missed measured ones by 0.5 eV on average, and was about as often too wide as too narrow.", "r²SCAN+U+rVV10 can choose the wrong magnetic order, or give one to a crystal that really has none."], "caution": "Some of these results are doubtful; see the notes after them.", "values": {"electron_mass_mₑ": "over 50", "electron_masses_by_direction_mₑ": {"along a": "over 50", "along b": "over 50", "along c": "over 50"}, "electron_density_of_states_mass_mₑ": 18, "effective_density_of_conduction_states_at_300_K_per_cm3": 2e+21, "conduction_bottom_at": "zone-boundary point k = (0.5, 0, 0)", "distance_to_the_next_conduction_band_of_its_spin_eV": 0.0, "hole_mass_mₑ": 20, "hole_masses_by_direction_mₑ": {"along b": 16, "along a": 17, "along c": 42}, "hole_density_of_states_mass_mₑ": 16, "effective_density_of_valence_states_at_300_K_per_cm3": 1.6e+21, "valence_top_at": "near k = (0.23, 0.27, 0)", "distance_to_the_next_valence_band_of_its_spin_eV": 0.0}, "structure": {"cell": {"a": 7.223, "b": 7.933, "c": 13.816}, "sites": [["N", "4a", 0.1877, 0.2129, 0.4609], ["N", "4a", 0.2313, 0.6843, 0.0363], ["H", "4a", 0.0081, 0.9901, 0.7827], ["H", "4a", -0.0012, 0.3295, 0.0089], ["H", "4a", 0.0222, 0.9203, 0.1932], ["H", "4a", 0.087, 0.689, 0.0388], ["H", "4a", 0.2461, 0.0957, 0.4639], ["H", "4a", 0.2333, 0.2651, 0.3978], ["H", "4a", 0.2134, 0.2799, 0.6025], ["H", "4a", 0.226, 0.4379, 0.5205], ["Co", "4a", 0.2384, 0.2835, 0.836], ["C", "4a", 0.0002, 0.9791, 0.265], ["C", "4a", 0.0098, 0.0596, 0.7138], ["C", "4a", 0.0126, 0.6936, 0.5057], ["O", "4a", 0.0755, 0.4989, 0.8572], ["O", "4a", 0.0835, 0.1303, 0.9281], ["O", "4a", 0.0892, 0.9228, 0.3358], ["O", "4a", 0.0975, 0.1971, 0.7114], ["O", "4a", 0.1123, 0.5989, 0.2287], ["O", "4a", 0.123, 0.6089, 0.4542]], "relaxed_in": "r²SCAN+U+rVV10 (U = 2.3 eV on Co)", "starting_structure": "a measured one from the Crystallography Open Database"}, "ground_state": {"method": "r²SCAN+U+rVV10", "program": "dft", "energy_above_hull_meV_per_atom": 172, "magnetic_order": "antiferromagnetic"}, "notes_on_the_results": {"notes": ["Electrons, whose edge lies at the zone-boundary point k = (0.5, 0, 0): 140 mₑ along a, 150 along b and 150 along c, with a harmonic mean of 150. Their density-of-states mass, with all bands and valleys, is 18.5 mₑ. At the edge's own wavevector, the next band of its spin lies 0.03 eV higher. Among the states within 0.1 eV of the edge, that vertical distance falls to zero.", "The valence band comes within 0.02 eV of its top at the zone-boundary point k = (0.5, 0, 0) too."], "on_the_method": {"known_error": "We have no test on magnets or on bands as narrow as its electrons' and holes', whose masses depend strongly on the functional and the U, and whose real carriers often hop as small polarons."}}, "run_times": {"this_property": ["r²SCAN+U+rVV10 single point with band energies, 5 runs (80 atoms, 48 k-points, spin-polarised): from 63 s (bands at 1 k-point) to 7.9 min (bands at 320 k-points) on 16 vCPUs (AMD EPYC), summing to 22 min.", "BoltzTraP2, band interpolation and Boltzmann transport (80 atoms, 20 bands, 158 irreducible k-points): 3 s on 4 vCPUs (AMD EPYC).", "Together these used 5.7 vCPU-hours."]}}